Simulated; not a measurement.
{"material": "amorphous In₄₀Al₃₉Sn₂₁ oxide", "family": "amorphous oxide semiconductors", "design": {"base": "Sn", "second": "In", "second_percent": 40, "third": "Al", "third_percent": 39, "fourth": null, "fourth_percent": 0}, "nominal_atomic_percent": {"Al": 14.97, "In": 15.36, "O": 61.61, "Sn": 8.06}, "method": "The learned potential PET-MAD-S 1.6 cooled 6 melts of about 99 atoms (starting temperature 3500 to 4000 K) at 76 to 88 K/ps, with its pressure corrected to DFT's, to 45% of their starting temperature, and then to 300 K in a few ps. r²SCAN+rVV10 then relaxed each glass's atoms and volume at 0 K. Springs kept the hot anions from pairing. So fast a quench leaves more disorder than a real glass has, and the composition may really crystallise or unmix. VASP then calculated the cells in r²SCAN+rVV10 at one k-point, without spin. A cell counts as relaxed if no force is over 0.15 eV/Å. A learned potential proposes how the ions follow a strain or a field, and directions in which it slides are pinned. That can leave one cell's modulus a fifth too high. The moduli are Voigt's averages, an upper bound. Neighbours are counted within 1.32 times the cation's usual distance to its three nearest anions, and their means are over the cations. The mean bond length averages each kind of bond's median. The formation energy is from the elements' crystals and molecules, whose runs had their own cutoff and k-meshes, with no correction. The electrons' responses are plain r²SCAN's. The spectrum is of independent electrons on a finer mesh, with the empty bands raised by HSE06's shift. Tauc's line is fitted where α is 30,000 to 200,000 per cm, and no gap is given where it ends well below the cells' lowest transitions. The index is at 633 nm, from ε∞ in a finite field, with that spectrum's dispersion.", "check_against_measurements": {"summary": "Against measurements on dense films and bulk glasses of oxides and oxynitrides, this method's mean error, and its root-mean-square error in a change, were: density 1% low and 5% (45 cases); Young's modulus 18% low and 21% (29 cases); index 1% high and 3% (34 cases); dielectric constant κ 3% low and 37% (76 cases); Tauc gap 13% low and 23% (31 cases, and 1 with no value). Over amorphous materials of all sorts, they were 1% high and 2% for 50 bond lengths, and 1% high and 13% for 53 coordination numbers. No formation energy or thermal conductivity was compared.", "properties": {"density": {"bar": "met", "least_change_taken_as_resolved": "12%"}, "Young's modulus": {"bar": "missed, with an error in a change of 21% (23% among films), against a bar of 11% and 64% for predicting no change", "least_change_taken_as_resolved": "26%"}, "refractive index": {"bar": "missed, with an error in a change of 4.1% among films, against a bar of 3.5% and 19% for predicting no change", "least_change_taken_as_resolved": "7%"}, "dielectric constant κ": {"bar": "missed, with an error in a change of 37% (45% among films), against a bar of 15% and 90% for predicting no change", "least_change_taken_as_resolved": "57%"}, "mean bond length": {"bar": "missed, with an error in a change of 2.7% among films, against a bar of 2% and 22% for predicting no change", "least_change_taken_as_resolved": "4%"}, "mean coordination number": {"bar": "missed, with an error in a change of 13% (15% among films), against a bar of 10% and 69% for predicting no change", "least_change_taken_as_resolved": "17%"}}}, "density_g_per_cm3": {"mean": 5.572, "standard_error": 0.035, "cells": 6}, "youngs_modulus_gpa": {"mean": 124.832, "standard_error": 4.874, "cells": 6}, "refractive_index": {"mean": 1.935, "standard_error": 0.01, "cells": 4}, "static_dielectric_constant": {"mean": 13.104, "standard_error": 0.409, "cells": 4}, "mean_coordination": {"mean": 5.268, "standard_error": 0.046, "cells": 6}, "mean_bond_length_angstrom": {"mean": 2.021, "standard_error": 0.004, "cells": 6}, "formation_energy_ev_per_atom": {"mean": -2.319, "standard_error": 0.009, "cells": 6}, "reuss_lower_bound_on_youngs_modulus_gpa": 113.845, "neighbours": {"Al": {"O": {"number": 4.483, "median_distance_angstrom": 1.8}}, "In": {"O": {"number": 5.703, "median_distance_angstrom": 2.166}}, "O": {"Al": {"number": 1.09, "median_distance_angstrom": 1.8}, "In": {"number": 1.418, "median_distance_angstrom": 2.166}, "Sn": {"number": 0.773, "median_distance_angstrom": 2.069}}, "Sn": {"O": {"number": 5.896, "median_distance_angstrom": 2.069}}}, "notes_on_the_results": {"remarks": ["HSE06's highest filled and lowest empty levels at Γ, which may be a defect's, lie 2.83, 3.24, 2.83, 2.96 eV apart in the cells. It puts the six levels on each side of the gap 1.13 eV further apart, on average, than r²SCAN does.", "No Tauc gap is given, since the fitted line ends below the cells' lowest transitions.", "The cells' own indices are 1.952, 1.906, 1.935, 1.944, and those cells' mean density is 5.607 g/cm³."]}, "run_times": ["melt and quench on the learned potential PET-MAD-S 1.6 (with VASP's single points, to correct its pressure), 6 runs (99 atoms): 1,866 to 3,046 s each on 16 vCPUs (AMD EPYC, Intel Xeon).", "r²SCAN+rVV10 relaxation in VASP, 6 runs (99 atoms): 205 to 1,921 s each on 16 vCPUs (AMD EPYC, Intel Xeon).", "r²SCAN response to a field in VASP, 4 runs (99 atoms): 882 to 2,399 s each on 16 vCPUs (AMD EPYC, Intel Xeon).", "r²SCAN+rVV10 force constants in VASP, 4 runs (99 atoms): 745 to 996 s each on 16 vCPUs (AMD EPYC, Intel Xeon).", "r²SCAN+rVV10 elastic constants in VASP, 6 runs (99 atoms): 1,017 to 1,647 s each on 16 vCPUs (AMD EPYC, Intel Xeon).", "HSE06 levels in VASP, 4 runs (99 atoms): 150 to 259 s each on 16 vCPUs (AMD EPYC).", "r²SCAN optical spectrum in VASP, 4 runs (99 atoms): 910 to 1,599 s each on 16 vCPUs (AMD EPYC, Intel Xeon)."]}